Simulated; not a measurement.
{"formula": "ZrTaGa", "space_group": "Fmmm", "property": "optical response and colour of a metal", "method": {"name": "r²SCAN", "program": "dft", "known_error": "In our tests on 21 metals, its reflectance near 633 nm missed the measured one by 4 percentage points in the median, but by 19 to 28 in copper, TiN and AuAl₂, and in an earlier test by 38 in VN."}, "notes": ["The spectrum is that of independent particles, without local fields or spin–orbit coupling. The free electrons' damping isn't calculated, but taken as 0.1 eV. The transitions between bands are smeared by 0.1 eV, and their lifetimes, which would smooth peaks and dips, are left out.", "A reflectance is a flat surface's at normal incidence, and the colour is that of its mirror reflection in daylight. They and ε are means over polarisations. The film is free-standing and has that mean ε, and the sunlight is AM1.5G. The sphere is far smaller than the wavelength, and a value for a range is a mean over photon energy.", "The lowest plasmon is taken as the first energy at which ε₁ rises through zero with an ε₂ under 2, or under 5 if that zero is sharp. The strongest peak of energy loss can lie far higher. Over 8 eV ε₁ often grazes zero, so the plasmon can be many eV wide, and another zero could have counted. Its energy hasn't been tested against measurement."], "structure": {"cell": {"a": 5.24, "b": 9.009, "c": 9.29}, "sites": [["Zr", "8h", 0, 0.1549, 0], ["Ta", "8i", 0, 0, 0.3475], ["Ga", "8f", 0.25, 0.25, 0.25]], "relaxed_in": "r²SCAN", "starting_structure": "a calculated one from the Open Quantum Materials Database"}, "values": {"unscreened_plasma_energy_of_free_electrons_eV": 3.26, "least_unscreened_plasma_energy_over_polarisations_eV": 2.82, "polarisation_of_plasmon_and_onset": "along a", "lowest_plasmon_eV": 17.82, "interband_onset_eV": null, "reflectance_percent": {"450 nm": 51, "550 nm": 50, "633 nm": 53, "650 nm": 53}, "permittivity_at_633_nm": {"ε1": 3.4, "ε2": 21}, "interband_ε2": {"0.5 eV": 46, "0.75 eV": 38, "1 eV": 36, "1.25 eV": 27, "1.5 eV": 26, "2 eV": 20, "3 eV": 16, "5 eV": 9.1}, "colour_CIELAB": {"L*": 76, "a*": 2, "b*": 0, "C*": 2}, "sunlight_absorbed_by_an_opaque_piece_percent": 44, "daylight_through_a_10_nm_film_percent": 23, "width_of_hyperbolic_range_eV": 0.0, "absorption_of_a_small_sphere_in_water_um2_per_um3": {"400 to 700 nm": 14, "700 to 1350 nm": 4.6}, "mean_interband_ε2_from_800_to_2500_nm": 33}, "ground_state": {"method": "r²SCAN", "program": "dft", "energy_above_hull_meV_per_atom": 51, "magnetic_order": "none"}, "notes_on_the_results": {"notes": ["The free electrons' plasma energy is 3.26 eV (3.9 along a, 2.8 along b and 3.0 along c). The plasmon is given for light polarised along a, where the crystal conducts best. That polarisation's ε₁ first rises through zero at 2.35 eV, but with an ε₂ of 14 that is too damped to count as a plasmon. The lowest zero that is sharp, or has little loss, is the plasmon at 17.82 eV.", "For light polarised along a, the ε₂ of the transitions between bands is already over 1 at 0.3 eV, the lowest energy that is looked at, so no onset is given. A clear window, in which it stays under 1 just above the plasmon, is looked for only where the plasmon lies under 5 eV.", "At 633 nm, by axis, ε is −3.5 + 16i along a, 10 + 29i along b and 3.5 + 18i along c. Depending on the polarisation, it reflects 55% along a, 55% along b and 49% along c, a contrast of 6 points.", "The absorption of a small sphere of it in water has no strong, clear peak between 0.5 and 5 eV, but rises to 44 μm² per μm³ by 5 eV. The sphere's plasmon needs ε₁ near −3.5 and a small ε₂.", "From 2.69 eV to 5.80 eV, ε₁ is negative for one polarisation and positive for another, and that is the widest of several such stretches. But to count as hyperbolic it has to be larger in size than ε₂ in both, and no such range is 0.05 eV wide. Within that stretch it comes nearest at 3.46 eV, where ε is 1.7 + 9.4i along a, −2.2 + 12i along b and −0.71 + 12i along c."]}, "run_times": {"this_property": ["r²SCAN single point with independent-particle optics (6 atoms, 576 k-points, 288-point k-mesh for the optics, 92 bands, k·p interpolation between the k-points): 99 s on 4 vCPUs (Intel Xeon)."]}}